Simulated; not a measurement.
{"series": "A free film of a compound in the phase tetragonal (P4₂/nmc) with (001) faces, 6 layers of cations thick, at its crystal's own lattice, with 2 × (O added as a peroxide) on each face of the cell", "what_changes": "the compound", "about": "These values are gathered from the members' own records, and the series may have further members that aren't given here. A pair of members is compared in the methods that have both. The methods disagree on it if two put it in opposite orders, each by more than any stated margin, and it's otherwise too close to tell if one is within that margin. Signs are counted likewise. A percentage is null where the mean size is within the margin. Agreement between methods doesn't show that they're right.", "quantities": [{"quantity": "the mean surface energy of its two faces, against free O2 at 0 K, in J/m²", "methods_and_checks": ["Single points, in VASP unless another code is named, on r²SCAN+rVV10 structures that the learned potential PET-MAD searched, at 0 K with static nuclei. One-shot HSE06 is HSE06's energy and levels on r²SCAN+rVV10's orbitals, without self-consistency. It hasn't been checked against measurements. A search with twice the effort, from another seed, found a lower form, by over 0.02 J/m², in 3 of 34 films with an ending or moved ions that keep their phase. The largest gain was 0.09 J/m², or 8% of their mean surface energy. The records give the forms so found, but a film with no such start may have missed as much."], "members": [{"member": "HfO2", "note": "A film that we count as having left this phase is 0.09 J/m² lower in r²SCAN+rVV10. The bare film that its change counts from is only metastable, 0.19 J/m² over one that has left the phase, in r²SCAN+rVV10.", "r²SCAN+rVV10": 2.131, "r²SCAN": 2.005, "PBEsol": 1.726, "LDA": 1.583, "one-shot HSE06": 2.044, "HSE06": 2.033}, {"member": "ZrO2", "note": "The bare film that its change counts from is only metastable, 0.03 J/m² over one that has left the phase, in r²SCAN+rVV10.", "r²SCAN+rVV10": 2.015, "r²SCAN": 1.919, "PBEsol": 1.626, "LDA": 1.453, "one-shot HSE06": 1.994, "HSE06": 1.979}, {"member": "Hf0.5Zr0.5O2", "note": "A film that we count as having left this phase is 0.04 J/m² lower in r²SCAN+rVV10. The bare film that its change counts from is only metastable, 0.13 J/m² over one that has left the phase, in r²SCAN+rVV10.", "r²SCAN+rVV10": 2.072, "r²SCAN": 1.933, "PBEsol": 1.675, "LDA": 1.598, "one-shot HSE06": 1.95, "HSE06": 1.941}], "agreement": {"margin": 0.02, "all methods": {"on_each_member's_sign": {"agree": 3, "disagree": 0}, "on_each_pair's_order": {"agree": 1, "disagree": 1, "too_close_to_tell": 1}}, "r²SCAN against r²SCAN+rVV10": {"on_each_member's_sign": {"agree": 3, "disagree": 0}, "on_each_pair's_order": {"agree": 2, "disagree": 0, "too_close_to_tell": 1}, "mean_difference": -0.12, "mean_absolute_difference_as_percent_of_the_mean_size": 5.8, "mean_absolute_difference_in_changes_between_members_as_percent_of_their_mean_size": 37.1}, "PBEsol against r²SCAN+rVV10": {"on_each_member's_sign": {"agree": 3, "disagree": 0}, "on_each_pair's_order": {"agree": 3, "disagree": 0}, "mean_difference": -0.397, "mean_absolute_difference_as_percent_of_the_mean_size": 19.2, "mean_absolute_difference_in_changes_between_members_as_percent_of_their_mean_size": 13.8}, "LDA against r²SCAN+rVV10": {"on_each_member's_sign": {"agree": 3, "disagree": 0}, "on_each_pair's_order": {"agree": 2, "disagree": 0, "too_close_to_tell": 1}, "mean_difference": -0.528, "mean_absolute_difference_as_percent_of_the_mean_size": 25.5, "mean_absolute_difference_in_changes_between_members_as_percent_of_their_mean_size": 75.9}, "one-shot HSE06 against r²SCAN+rVV10": {"on_each_member's_sign": {"agree": 3, "disagree": 0}, "on_each_pair's_order": {"agree": 2, "disagree": 1}, "mean_difference": -0.0767, "mean_absolute_difference_as_percent_of_the_mean_size": 3.7, "mean_absolute_difference_in_changes_between_members_as_percent_of_their_mean_size": 87.1}, "HSE06 against r²SCAN+rVV10": {"on_each_member's_sign": {"agree": 3, "disagree": 0}, "on_each_pair's_order": {"agree": 2, "disagree": 1}, "mean_difference": -0.0883, "mean_absolute_difference_as_percent_of_the_mean_size": 4.3, "mean_absolute_difference_in_changes_between_members_as_percent_of_their_mean_size": 81.9}}}, {"quantity": "the film's energy over the compound's usual crystal, against free O2 at 0 K, in meV per cation", "methods_and_checks": ["Single points, in VASP unless another code is named, on r²SCAN+rVV10 structures that the learned potential PET-MAD searched, at 0 K with static nuclei. One-shot HSE06 is HSE06's energy and levels on r²SCAN+rVV10's orbitals, without self-consistency. It hasn't been checked against measurements. A search with twice the effort, from another seed, found a lower form, by over 0.02 J/m², in 3 of 34 films with an ending or moved ions that keep their phase. The largest gain was 0.09 J/m², or 8% of their mean surface energy. The records give the forms so found, but a film with no such start may have missed as much."], "members": [{"member": "HfO2", "note": "A film that we count as having left this phase is 0.09 J/m² lower in r²SCAN+rVV10. The bare film that its change counts from is only metastable, 0.19 J/m² over one that has left the phase, in r²SCAN+rVV10.", "r²SCAN+rVV10": 691.3, "r²SCAN": 677.7, "PBEsol": 591.4, "LDA": 533.3, "one-shot HSE06": 695.9, "HSE06": 692.2}, {"member": "ZrO2", "note": "The bare film that its change counts from is only metastable, 0.03 J/m² over one that has left the phase, in r²SCAN+rVV10.", "r²SCAN+rVV10": 602.6, "r²SCAN": 595.7, "PBEsol": 515.8, "LDA": 445.3, "one-shot HSE06": 632.7, "HSE06": 627.5}, {"member": "Hf0.5Zr0.5O2", "note": "A film that we count as having left this phase is 0.04 J/m² lower in r²SCAN+rVV10. The bare film that its change counts from is only metastable, 0.13 J/m² over one that has left the phase, in r²SCAN+rVV10.", "r²SCAN+rVV10": 647.0, "r²SCAN": 629.0, "PBEsol": 553.3, "LDA": 510.6, "one-shot HSE06": 645.7, "HSE06": 641.8}], "agreement": {"margin": 3.0, "all methods": {"on_each_member's_sign": {"agree": 3, "disagree": 0}, "on_each_pair's_order": {"agree": 3, "disagree": 0}}, "r²SCAN against r²SCAN+rVV10": {"on_each_member's_sign": {"agree": 3, "disagree": 0}, "on_each_pair's_order": {"agree": 3, "disagree": 0}, "mean_difference": -12.8, "mean_absolute_difference_as_percent_of_the_mean_size": 2.0, "mean_absolute_difference_in_changes_between_members_as_percent_of_their_mean_size": 12.5}, "PBEsol against r²SCAN+rVV10": {"on_each_member's_sign": {"agree": 3, "disagree": 0}, "on_each_pair's_order": {"agree": 3, "disagree": 0}, "mean_difference": -93.5, "mean_absolute_difference_as_percent_of_the_mean_size": 14.4, "mean_absolute_difference_in_changes_between_members_as_percent_of_their_mean_size": 14.8}, "LDA against r²SCAN+rVV10": {"on_each_member's_sign": {"agree": 3, "disagree": 0}, "on_each_pair's_order": {"agree": 3, "disagree": 0}, "mean_difference": -151.0, "mean_absolute_difference_as_percent_of_the_mean_size": 23.3, "mean_absolute_difference_in_changes_between_members_as_percent_of_their_mean_size": 24.4}, "one-shot HSE06 against r²SCAN+rVV10": {"on_each_member's_sign": {"agree": 3, "disagree": 0}, "on_each_pair's_order": {"agree": 3, "disagree": 0}, "mean_difference": 11.1, "mean_absolute_difference_as_percent_of_the_mean_size": 1.9, "mean_absolute_difference_in_changes_between_members_as_percent_of_their_mean_size": 35.4}, "HSE06 against r²SCAN+rVV10": {"on_each_member's_sign": {"agree": 3, "disagree": 0}, "on_each_pair's_order": {"agree": 3, "disagree": 0}, "mean_difference": 6.87, "mean_absolute_difference_as_percent_of_the_mean_size": 1.6, "mean_absolute_difference_in_changes_between_members_as_percent_of_their_mean_size": 33.9}}}, {"quantity": "the film's gap, in eV", "methods_and_checks": ["Single points, in VASP unless another code is named, on r²SCAN+rVV10 structures that the learned potential PET-MAD searched, at 0 K with static nuclei. One-shot HSE06 is HSE06's energy and levels on r²SCAN+rVV10's orbitals, without self-consistency. The crystals' ionisation energies in HSE06, one-shot or self-consistent, against 9 from photoemission on oxides and GaN: 7% off on average (our mark is 10%), and 3 are too large in size; the changes between them are 71% off (mark 50%), and 24 of 27 go the right way. This missed our marks. A search with twice the effort, from another seed, found a lower form, by over 0.02 J/m², in 3 of 34 films with an ending or moved ions that keep their phase. The largest gain was 0.09 J/m², or 8% of their mean surface energy. The records give the forms so found, but a film with no such start may have missed as much. One-shot gaps are wider than self-consistent ones by 10% in TiO2, 32% in CeO2, and within 5% of them in our other compounds that had both."], "members": [{"member": "HfO2", "note": "A film that we count as having left this phase is 0.09 J/m² lower in r²SCAN+rVV10. The bare film that its change counts from is only metastable, 0.19 J/m² over one that has left the phase, in r²SCAN+rVV10.", "r²SCAN+rVV10": 2.66, "one-shot HSE06": 4.18, "HSE06": 4.11}, {"member": "ZrO2", "note": "The bare film that its change counts from is only metastable, 0.03 J/m² over one that has left the phase, in r²SCAN+rVV10.", "r²SCAN+rVV10": 3.0, "one-shot HSE06": 4.4, "HSE06": 4.24}, {"member": "Hf0.5Zr0.5O2", "note": "A film that we count as having left this phase is 0.04 J/m² lower in r²SCAN+rVV10. The bare film that its change counts from is only metastable, 0.13 J/m² over one that has left the phase, in r²SCAN+rVV10.", "r²SCAN+rVV10": 3.49, "one-shot HSE06": 4.88, "HSE06": 4.69}], "agreement": {"margin": 0.05, "all methods": {"on_each_member's_sign": {"agree": 3, "disagree": 0}, "on_each_pair's_order": {"agree": 3, "disagree": 0}}, "one-shot HSE06 against r²SCAN+rVV10": {"on_each_member's_sign": {"agree": 3, "disagree": 0}, "on_each_pair's_order": {"agree": 3, "disagree": 0}, "mean_difference": 1.44, "mean_absolute_difference_as_percent_of_the_mean_size": 47.1, "mean_absolute_difference_in_changes_between_members_as_percent_of_their_mean_size": 15.7}, "HSE06 against r²SCAN+rVV10": {"on_each_member's_sign": {"agree": 3, "disagree": 0}, "on_each_pair's_order": {"agree": 3, "disagree": 0}, "mean_difference": 1.3, "mean_absolute_difference_as_percent_of_the_mean_size": 42.5, "mean_absolute_difference_in_changes_between_members_as_percent_of_their_mean_size": 30.1}}}, {"quantity": "the crystal's ionisation energy through the film's faces, as their mean, in eV", "methods_and_checks": ["Single points, in VASP unless another code is named, on r²SCAN+rVV10 structures that the learned potential PET-MAD searched, at 0 K with static nuclei. One-shot HSE06 is HSE06's energy and levels on r²SCAN+rVV10's orbitals, without self-consistency. The crystals' ionisation energies in HSE06, one-shot or self-consistent, against 9 from photoemission on oxides and GaN: 7% off on average (our mark is 10%), and 3 are too large in size; the changes between them are 71% off (mark 50%), and 24 of 27 go the right way. This missed our marks. A search with twice the effort, from another seed, found a lower form, by over 0.02 J/m², in 3 of 34 films with an ending or moved ions that keep their phase. The largest gain was 0.09 J/m², or 8% of their mean surface energy. The records give the forms so found, but a film with no such start may have missed as much. One-shot gaps are wider than self-consistent ones by 10% in TiO2, 32% in CeO2, and within 5% of them in our other compounds that had both."], "members": [{"member": "HfO2", "note": "A film that we count as having left this phase is 0.09 J/m² lower in r²SCAN+rVV10. The bare film that its change counts from is only metastable, 0.19 J/m² over one that has left the phase, in r²SCAN+rVV10.", "r²SCAN+rVV10": 8.64, "one-shot HSE06": 9.36, "HSE06": 9.43}, {"member": "ZrO2", "note": "The bare film that its change counts from is only metastable, 0.03 J/m² over one that has left the phase, in r²SCAN+rVV10.", "r²SCAN+rVV10": 8.34, "one-shot HSE06": 9.06, "HSE06": 9.13}, {"member": "Hf0.5Zr0.5O2", "note": "A film that we count as having left this phase is 0.04 J/m² lower in r²SCAN+rVV10. The bare film that its change counts from is only metastable, 0.13 J/m² over one that has left the phase, in r²SCAN+rVV10.", "r²SCAN+rVV10": 9.4, "one-shot HSE06": 10.11, "HSE06": 10.24}], "agreement": {"margin": 0.05, "all methods": {"on_each_member's_sign": {"agree": 3, "disagree": 0}, "on_each_pair's_order": {"agree": 3, "disagree": 0}}, "one-shot HSE06 against r²SCAN+rVV10": {"on_each_member's_sign": {"agree": 3, "disagree": 0}, "on_each_pair's_order": {"agree": 3, "disagree": 0}, "mean_difference": 0.717, "mean_absolute_difference_as_percent_of_the_mean_size": 8.2, "mean_absolute_difference_in_changes_between_members_as_percent_of_their_mean_size": 0.9}, "HSE06 against r²SCAN+rVV10": {"on_each_member's_sign": {"agree": 3, "disagree": 0}, "on_each_pair's_order": {"agree": 3, "disagree": 0}, "mean_difference": 0.807, "mean_absolute_difference_as_percent_of_the_mean_size": 9.2, "mean_absolute_difference_in_changes_between_members_as_percent_of_their_mean_size": 4.7}}}, {"quantity": "the energy of the change from the bare film, against free O2 at 0 K, in eV for each (O added as a peroxide)", "methods_and_checks": ["Single points, in VASP unless another code is named, on r²SCAN+rVV10 structures that the learned potential PET-MAD searched, at 0 K with static nuclei. One-shot HSE06 is HSE06's energy and levels on r²SCAN+rVV10's orbitals, without self-consistency. It hasn't been checked against measurements. A search with twice the effort, from another seed, found a lower form, by over 0.02 J/m², in 3 of 34 films with an ending or moved ions that keep their phase. The largest gain was 0.09 J/m², or 8% of their mean surface energy. The records give the forms so found, but a film with no such start may have missed as much."], "members": [{"member": "HfO2", "note": "A film that we count as having left this phase is 0.09 J/m² lower in r²SCAN+rVV10. The bare film that its change counts from is only metastable, 0.19 J/m² over one that has left the phase, in r²SCAN+rVV10.", "r²SCAN+rVV10": 0.283, "r²SCAN": 0.412, "PBEsol": 0.224, "LDA": -0.131, "one-shot HSE06": 0.564, "HSE06": 0.558}, {"member": "ZrO2", "note": "The bare film that its change counts from is only metastable, 0.03 J/m² over one that has left the phase, in r²SCAN+rVV10.", "r²SCAN+rVV10": 0.295, "r²SCAN": 0.431, "PBEsol": 0.219, "LDA": -0.171, "one-shot HSE06": 0.585, "HSE06": 0.57}, {"member": "Hf0.5Zr0.5O2", "note": "A film that we count as having left this phase is 0.04 J/m² lower in r²SCAN+rVV10. The bare film that its change counts from is only metastable, 0.13 J/m² over one that has left the phase, in r²SCAN+rVV10.", "r²SCAN+rVV10": 0.296, "r²SCAN": 0.405, "PBEsol": 0.224, "LDA": -0.085, "one-shot HSE06": 0.522, "HSE06": 0.514}], "agreement": {"margin": 0.03, "all methods": {"on_each_member's_sign": {"agree": 0, "disagree": 3}, "on_each_pair's_order": {"agree": 0, "disagree": 2, "too_close_to_tell": 1}}, "r²SCAN against r²SCAN+rVV10": {"on_each_member's_sign": {"agree": 3, "disagree": 0}, "on_each_pair's_order": {"agree": 0, "disagree": 0, "too_close_to_tell": 3}, "mean_difference": 0.125, "mean_absolute_difference_as_percent_of_the_mean_size": 42.8, "mean_absolute_difference_in_changes_between_members_as_percent_of_their_mean_size": null}, "PBEsol against r²SCAN+rVV10": {"on_each_member's_sign": {"agree": 3, "disagree": 0}, "on_each_pair's_order": {"agree": 0, "disagree": 0, "too_close_to_tell": 3}, "mean_difference": -0.069, "mean_absolute_difference_as_percent_of_the_mean_size": 23.7, "mean_absolute_difference_in_changes_between_members_as_percent_of_their_mean_size": null}, "LDA against r²SCAN+rVV10": {"on_each_member's_sign": {"agree": 0, "disagree": 3}, "on_each_pair's_order": {"agree": 0, "disagree": 0, "too_close_to_tell": 3}, "mean_difference": -0.42, "mean_absolute_difference_as_percent_of_the_mean_size": 144.3, "mean_absolute_difference_in_changes_between_members_as_percent_of_their_mean_size": null}, "one-shot HSE06 against r²SCAN+rVV10": {"on_each_member's_sign": {"agree": 3, "disagree": 0}, "on_each_pair's_order": {"agree": 0, "disagree": 0, "too_close_to_tell": 3}, "mean_difference": 0.266, "mean_absolute_difference_as_percent_of_the_mean_size": 91.2, "mean_absolute_difference_in_changes_between_members_as_percent_of_their_mean_size": null}, "HSE06 against r²SCAN+rVV10": {"on_each_member's_sign": {"agree": 3, "disagree": 0}, "on_each_pair's_order": {"agree": 0, "disagree": 0, "too_close_to_tell": 3}, "mean_difference": 0.256, "mean_absolute_difference_as_percent_of_the_mean_size": 87.9, "mean_absolute_difference_in_changes_between_members_as_percent_of_their_mean_size": null}}}, {"quantity": "the mean surface stress, in N/m", "methods_and_checks": ["Single points, in VASP unless another code is named, on r²SCAN+rVV10 structures that the learned potential PET-MAD searched, at 0 K with static nuclei. One-shot HSE06 is HSE06's energy and levels on r²SCAN+rVV10's orbitals, without self-consistency. It hasn't been checked against measurements. A search with twice the effort, from another seed, found a lower form, by over 0.02 J/m², in 3 of 34 films with an ending or moved ions that keep their phase. The largest gain was 0.09 J/m², or 8% of their mean surface energy. The records give the forms so found, but a film with no such start may have missed as much."], "members": [{"member": "HfO2", "note": "A film that we count as having left this phase is 0.09 J/m² lower in r²SCAN+rVV10. The bare film that its change counts from is only metastable, 0.19 J/m² over one that has left the phase, in r²SCAN+rVV10.", "r²SCAN+rVV10": 0.94}, {"member": "ZrO2", "note": "The bare film that its change counts from is only metastable, 0.03 J/m² over one that has left the phase, in r²SCAN+rVV10.", "r²SCAN+rVV10": -0.33}, {"member": "Hf0.5Zr0.5O2", "note": "A film that we count as having left this phase is 0.04 J/m² lower in r²SCAN+rVV10. The bare film that its change counts from is only metastable, 0.13 J/m² over one that has left the phase, in r²SCAN+rVV10.", "r²SCAN+rVV10": -0.89}]}]}